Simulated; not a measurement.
{"formula": "ZnGa2SiAs4", "space_group": "I-42m", "property": "band gap under pressure", "method": {"name": "r²SCAN, from cells of slightly less and more volume with the shape and atoms relaxed, at 0 K", "program": "dft", "known_error": "In our tests of r²SCAN on nine mostly stiff crystals without moments, the gap's dE/d ln V was on average 1.0 eV from the measured one and its dE/dP 7 meV per GPa, though a soft crystal's error per GPa can be many times that."}, "notes": ["The remaining notes are on the crystal's structure and ground state.", "The gap in r²SCAN is typically 20 to 30% too narrow, by our tests."], "caution": "Some of these results are doubtful; see the notes after them.", "values": {"gap_slope_with_pressure_meV_per_GPa": null, "gap_slope_with_log_volume_eV": null, "least_direct_gap_slope_with_log_volume_eV": -7.62, "hydrostatic_bulk_modulus_GPa": 74.7}, "structure": {"cell": {"a": 5.638, "c": 11.122}, "sites": [["Zn", "2a", 0, 0, 0], ["Ga", "4d", 0, 0.5, 0.25], ["Si", "2b", 0, 0, 0.5], ["As", "8i", 0.2435, 0.2435, 0.3781]], "relaxed_in": "r²SCAN", "starting_structure": "a calculated one from the Alexandria database"}, "ground_state": {"method": "r²SCAN", "program": "dft", "energy_above_hull_meV_per_atom": 1, "band_gap_eV": 1.28, "magnetic_order": "none"}, "notes_on_the_results": {"notes": ["With 2% less and more volume (steps of 0.02 in ln V), and the shape and atoms relaxed, the pressure changes by +1.56 and −1.43 GPa, which is a bulk modulus of 74.7 GPa. Each 1% of volume changes a by 0.34% and c by 0.33%.", "The r²SCAN gap changes by +68 meV when squeezed and by −153 meV when stretched. Those make no single slope, as the bottom of the conduction bands moves to another k-point when squeezed. The squeezed side alone gives a dE/d ln V of −3.42 eV and the stretched side −7.65, and neither counts as a result.", "The least direct gap changes by +152 meV when squeezed and by −153 meV when stretched, so its dE/d ln V is −7.62 eV and its dE/dP is 102.1 meV per GPa."]}, "run_times": {"this_property": ["r²SCAN relaxation in a fixed cell, 5 runs (8 atoms, 245 k-points): from 17 s (2 steps) to 29 s (1 step) on 4 vCPUs, summing to 1.9 min.", "r²SCAN single point with band energies, 3 runs (8 atoms, 75 k-points): from 8 s (bands at 37 k-points) to 17 s (bands at 40 k-points) on 4 vCPUs, summing to 33 s.", "Together these used 9.8 vCPU-minutes."]}}